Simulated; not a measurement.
{"formula": "Cs3K2PuF9", "space_group": "P-3m1", "property": "band gap", "method": {"name": "HSE06, without phonons or spin–orbit coupling", "program": "dft", "known_error": "We have no test on such magnets, and in our tests on four magnetic dioxides of actinides HSE06 missed the measured gap by 0.3 eV on average."}, "notes": ["Spin–orbit coupling, which is left out, splits a partly filled f shell, and may change this gap markedly.", "The remaining notes are on the crystal's structure and ground state.", "A partly filled 5f shell has several states in r²SCAN, and a calculation can end in one that is up to 0.1 eV per atom above the lowest, with another gap and another ranking of the magnetic orders.", "r²SCAN puts the filled 5f levels of plutonium too high and the empty ones too low, so the real gap may be much wider than r²SCAN's, as it was by 1.5 to 2 eV in our tests of three dioxides.", "r²SCAN can choose the wrong magnetic order, or give one to a crystal that really has none."], "caution": "The crystal's structure or ground state is in some doubt; see the notes after the results.", "structure": {"cell": {"a": 6.782, "c": 8.641}, "sites": [["Cs", "1a", 0, 0, 0], ["Cs", "2d", "1/3", "2/3", 0.242], ["K", "2d", "1/3", "2/3", 0.8171], ["Pu", "1b", 0, 0, 0.5], ["F", "3e", 0.5, 0, 0], ["F", "6i", 0.1444, 0.8556, 0.6541]], "relaxed_in": "r²SCAN", "starting_structure": "a calculated one from the Alexandria database"}, "values": {"band_gap_eV": 3.98, "gap_type": "direct", "valence_top_at": "A", "conduction_bottom_at": "A", "least_direct_gap_eV": 3.98, "band_gap_with_spin_orbit_eV": null}, "ground_state": {"method": "r²SCAN", "program": "dft", "energy_above_hull_meV_per_atom": 37, "band_gap_eV": 1.47, "band_gap_with_spin_orbit_eV": 1.52, "magnetic_order": "ferromagnetic", "kind_of_order_is_decided_in_this_method": false}, "notes_on_the_results": {"notes": ["Both edges belong to the majority spin.", "The valence bands are as high at Γ, to within 0.01 eV.", "HSE06 with spin–orbit coupling isn't set up here for magnets. The change that the coupling makes in r²SCAN would leave a gap of 4.04 eV, but what it does to this partly filled shell there needn't hold in HSE06.", "The remaining notes are on the crystal's structure and ground state.", "The ground state's moments on plutonium are the spins alone, without the orbital moments that spin–orbit coupling brings. The real moments on plutonium, and their order, may be quite different, or they may vanish.", "The magnetic order is undecided, since the lowest states are too close to rank with confidence."]}, "run_times": {"this_property": ["HSE06 single point with band energies, 2 runs (15 atoms, 18 k-points, bands at 2 k-points, spin-polarised): 72 to 74 s each on 16 vCPUs (AMD EPYC).", "PBEsol+U single point, 2 runs (15 atoms, 9 k-points, spin-polarised): 6 to 11 s each on 4 vCPUs.", "PBEsol+U search for the lowest filling of the orbitals (15 atoms, 9 k-points, spin-polarised, light settings): 42 s on 4 vCPUs (Intel Xeon).", "Together these used 43 vCPU-minutes."]}}